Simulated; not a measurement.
{"formula": "Y2RhIr3Ge4", "space_group": "P-4m2", "property": "optical response and colour of a metal", "method": {"name": "r²SCAN", "program": "dft", "known_error": "In our tests on 21 metals, its reflectance near 633 nm missed the measured one by 4 percentage points in the median, but by 19 to 28 in copper, TiN and AuAl₂, and in an earlier test by 38 in VN."}, "notes": ["The spectrum is that of independent particles, without local fields or spin–orbit coupling. The free electrons' damping isn't calculated, but taken as 0.1 eV. The transitions between bands are smeared by 0.1 eV, and their lifetimes, which would smooth peaks and dips, are left out.", "A reflectance is a flat surface's at normal incidence, and the colour is that of its mirror reflection in daylight. They and ε are means over polarisations. The film is free-standing and has that mean ε, and the sunlight is AM1.5G. The sphere is far smaller than the wavelength, and a value for a range is a mean over photon energy.", "The lowest plasmon is taken as the first energy at which ε₁ rises through zero with an ε₂ under 2, or under 5 if that zero is sharp. The strongest peak of energy loss can lie far higher. Over 8 eV ε₁ often grazes zero, so the plasmon can be many eV wide, and another zero could have counted. Its energy hasn't been tested against measurement."], "values": {"unscreened_plasma_energy_of_free_electrons_eV": 3.92, "least_unscreened_plasma_energy_over_polarisations_eV": 2.25, "polarisation_of_plasmon_and_onset": "across c", "lowest_plasmon_eV": 18.86, "interband_onset_eV": null, "reflectance_percent": {"450 nm": 44, "550 nm": 52, "633 nm": 54, "650 nm": 55}, "permittivity_at_633_nm": {"ε1": -2.2, "ε2": 16}, "interband_ε2": {"0.5 eV": 42, "0.75 eV": 36, "1 eV": 42, "1.25 eV": 35, "1.5 eV": 25, "2 eV": 16, "3 eV": 10, "5 eV": 7.7}, "plasmonic_quality_−ε1/ε2_at_633_nm": 0.14, "colour_CIELAB": {"L*": 77, "a*": 0, "b*": 8, "C*": 8}, "sunlight_absorbed_by_an_opaque_piece_percent": 43, "daylight_through_a_10_nm_film_percent": 29, "width_of_hyperbolic_range_eV": 0.0, "absorption_of_a_small_sphere_in_water_um2_per_um3": {"400 to 700 nm": 19, "700 to 1350 nm": 5.4}, "mean_interband_ε2_from_800_to_2500_nm": 36}, "structure": {"cell": {"a": 4.193, "c": 10.07}, "sites": [["Y", "2g", 0, 0.5, 0.2538], ["Rh", "1a", 0, 0, 0], ["Ir", "1b", 0.5, 0.5, 0], ["Ir", "2g", 0, 0.5, 0.6302], ["Ge", "1c", 0.5, 0.5, 0.5], ["Ge", "1d", 0, 0, 0.5], ["Ge", "2g", 0, 0.5, 0.8693]], "relaxed_in": "r²SCAN", "starting_structure": "a calculated one from the Alexandria database"}, "ground_state": {"method": "r²SCAN", "program": "dft", "energy_above_hull_meV_per_atom": 11, "magnetic_order": "none"}, "notes_on_the_results": {"notes": ["The free electrons' plasma energy is 3.92 eV (4.5 across c and 2.2 along c). The plasmon is given for light polarised across c, where the crystal conducts best. That polarisation's ε₁ first rises through zero at 1.63 eV, but with an ε₂ of 19 that is too damped to count as a plasmon. The lowest zero that is sharp, or has little loss, is the plasmon at 18.86 eV.", "Up to 8 eV, the mean ε₂ of the transitions between bands has a local peak of 43 at 1.0 eV. For light polarised across c, the ε₂ of the transitions between bands is already over 1 at 0.3 eV, the lowest energy that is looked at, so no onset is given. A clear window, in which it stays under 1 just above the plasmon, is looked for only where the plasmon lies under 5 eV.", "At 633 nm, by axis, ε is 0.96 + 17i across c and −8.6 + 15i along c. Depending on the polarisation, it reflects 50% across c and 63% along c, a contrast of 13 points.", "The absorption of a small sphere of it in water has no strong, clear peak between 0.5 and 5 eV, but rises to 46 μm² per μm³ by 5 eV. The sphere's plasmon needs ε₁ near −3.5 and a small ε₂.", "From 0.3 eV, the lowest energy that is looked at, to 1.14 eV, ε₁ is negative for one polarisation and positive for another, and that is the widest of several such stretches. But to count as hyperbolic it has to be larger in size than ε₂ in both, and no such range is 0.05 eV wide. Within that stretch it comes nearest at 0.64 eV, where ε is −26 + 40i across c and 32 + 49i along c."]}, "run_times": {"this_property": ["r²SCAN single point with independent-particle optics (10 atoms, 384 k-points, 192-point k-mesh for the optics, 159 bands, k·p interpolation between the k-points): 2.2 min on 4 vCPUs (AMD EPYC)."]}}